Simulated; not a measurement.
{"title": "Diffusion of Ir through ZrSi₂, by Si vacancies", "series": ["Guests in ZrSi₂, on the Si site", "Ir in silicides, on a non-metal's site"], "method": "Plane-wave PAW DFT in our DFT code, in a neutral periodic cell of the ideal crystal, of fixed size, at 0 K, with no zero-point energy or spin–orbit coupling. The learned potential PET-MAD-S 1.6 proposed starting structures, and gives none of the values. r²SCAN relaxed them with quicker settings: a 2×2×2 k-mesh, a smearing of 0.2 eV, coarser grids, larger cores for a host's late metals, and plane waves that fade out around 390 eV. r²SCAN's energies are single points at those structures, on a 5×5×5 mesh (interpolated from a coarser one) with that cutoff at 570 eV and a search for lower electronic and magnetic states, and are extrapolated from a smearing of 0.1 eV to none. PBEsol, RPBE and optB86b-vdW gave single points on the coarse mesh, with spin only where r²SCAN has moments and with those structures stretched to each one's own lattice, and take r²SCAN's correction for the mesh.", "search": "The potential found 52 forms and tried 183 paths between them. r²SCAN then made 30 relaxations, screened the saddles that could matter by single points, and made 21 climbing-image elastic bands, from bent starts. No saddle's vibrations were calculated. The search allows one vacancy, within 5.1 Å of the guest, and at most one host atom on a wrong site, so it leaves out clusters of vacancies. This is diffusion through the perfect lattice, while in a real film grain boundaries are often much faster.", "definitions": "The migration barrier is the highest saddle of the lowest path found on which the guest can travel without end, over the defect's lowest form. The pair has to travel as a whole, so the vacancy must also get round the guest, or leave it and come back. A binding energy is positive where the two attract. The activation energies are the highest saddle over the lone guest on its site, with and without the cost of making the vacancy, and hold at low temperature while few guests are paired. But where a vacancy costs less than the binding energy, most guests on these sites are paired in equilibrium, so the one with equilibrium vacancies counts from the pair, and equals the migration barrier. Clusters aren't allowed for. A guest that prefers another sort of site has to pay that difference too. A removed host atom goes to a reservoir at either of two limits. Each is where the host meets that pure element (hexagonal close-packed Zr; diamond-cubic Si) or, if that comes first, where the other element's vacancies cost nothing. Each method has its own limits, which are named as in r²SCAN. These are outer bounds, which ignore antisites, the host's other compounds and any that the guest would form. A relaxation volume is by how much the defect would swell the crystal at a fixed shape (which the bulk modulus also assumes), and directions are on the conventional cell's three axes.", "known_errors": "Against measurements, the main method's activation energies with equilibrium vacancies, taken at a pure element's chemical potential or midway between the two and not at these records' narrower limits, were 51% off on average (2.25 eV, and at worst 101% too high, for Mo in MoSi₂) for 10 cases in TiC, ZrC, NbC, NiAl, MoSi₂, TiSi₂, CoSi₂ and TiN, and 9 were too high. That misses our mark for the values. The other functionals erred alike. The cell's size and the search's limits explain a part. The rest, which wasn't tested, is probably that real samples are off stoichiometry, and diffuse by clusters of defects or along boundaries. So diffusion in a real film may be many decades faster. The barrier wasn't checked apart from the other terms. In tests, a final mesh 1.6 times as dense moved 9 barriers by 0.01 eV on average (0.4% of their size, and 0.03 eV at most), and 21 vacancies' formation energies by 0.03 eV on average (1.4% of their size, and 0.13 eV at most). Cells of twice the size moved 14 barriers by 0.09 eV on average (3.0% of their size, and 0.39 eV at most), and 12 vacancies' formation energies by 0.07 eV on average (2.3% of their size, and 0.29 eV at most). VASP in our DFT code's place moved 7 barriers by 0.01 eV on average (0.3% of their size, and 0.02 eV at most), and 4 vacancies' formation energies by 0.01 eV on average (0.3% of their size, and 0.02 eV at most). The search can miss a lower path or form. Of 53 routes that a test searched again, twice as hard and with other potentials, 4 ended with a saddle or a resting form over 0.1 eV lower, and 2 with one that much higher, by up to 23% of the barrier. Binding energies are less sure in proportion. The denser mesh moved 7 of them by 0.03 eV on average (9% of their size, and 0.06 eV at most), and the larger cells moved 10 by 0.04 eV (10%, and 0.14 eV at most).", "host": {"name": "ZrSi₂", "structure": "ZrSi₂ type (C49)", "space_group": "Cmcm (63)", "r²SCAN lattice constants, Å": [3.688, 14.868, 3.666], "r²SCAN bulk modulus, GPa": 133, "supercell": "120 sites, at least 13.93 Å from their images", "formation energy, eV per atom": {"r²SCAN": -0.66, "PBEsol": -0.76, "RPBE": -0.63, "optB86b-vdW": -0.67}, "r²SCAN mean Bader charges, e": {"Zr": 1.44, "Si": -0.72}, "r²SCAN chemical potentials, in eV from the pure elements'": {"Zr-rich (where Si vacancies cost nothing)": {"Zr": -0.4, "Si": -0.79}, "Si-rich": {"Zr": -1.99, "Si": 0.0}}}, "values": {"migration barrier, eV": {"r²SCAN": 1.47, "PBEsol": 1.62, "RPBE": 1.42, "optB86b-vdW": 1.5}, "vacancy's formation energy, eV": {"against pure Si": {"r²SCAN": 0.79, "PBEsol": 1.18, "RPBE": 0.83, "optB86b-vdW": 1.02}, "Zr-rich (where Si vacancies cost nothing)": {"r²SCAN": 0.0, "PBEsol": 0.05, "RPBE": 0.0, "optB86b-vdW": 0.02}, "Si-rich": {"r²SCAN": 0.79, "PBEsol": 1.18, "RPBE": 0.83, "optB86b-vdW": 1.02}}, "activation energy with equilibrium vacancies, eV": {"Zr-rich (where Si vacancies cost nothing)": {"r²SCAN": 1.75, "PBEsol": 1.88, "RPBE": 1.64, "optB86b-vdW": 1.74}, "Si-rich": {"r²SCAN": 2.54, "PBEsol": 3.02, "RPBE": 2.47, "optB86b-vdW": 2.75}}, "binding energy of the lowest pair, eV": {"r²SCAN": -0.28, "PBEsol": -0.22, "RPBE": -0.22, "optB86b-vdW": -0.22}, "activation energy at a fixed concentration of vacancies, eV": {"r²SCAN": 1.75, "PBEsol": 1.84, "RPBE": 1.64, "optB86b-vdW": 1.73}, "the path's highest hop that moves the guest": {"in which": "the guest moves 1.89 Å", "its top over the lowest pair, eV": {"r²SCAN": 1.47, "PBEsol": 1.62, "RPBE": 1.42, "optB86b-vdW": 1.5}}, "directions": "That barrier is for travel along [0 0 1] or any equivalent. A vacancy that goes further than 5.1 Å from the guest wasn't tried, and might open more directions at that barrier.", "migration barrier within the (0 1 0) plane or any equivalent (an upper bound), eV": {"r²SCAN": 1.58, "PBEsol": 1.62, "RPBE": 1.46, "optB86b-vdW": 1.53}, "migration barrier in all three dimensions (an upper bound), eV": {"r²SCAN": 1.73, "PBEsol": 1.95, "RPBE": 1.74, "optB86b-vdW": 1.91}, "agreement": "r²SCAN, PBEsol, RPBE and optB86b-vdW put the migration barrier from 1.42 to 1.62 eV, a spread of 14% of r²SCAN's value."}, "rates": {"about": "Each is log₁₀ of a rate in s⁻¹, as ν exp(−E/kT) with that functional's energy. ν is 3.2 THz, the frequency in a sine-shaped well of the limiting hop's r²SCAN height, length and mass. That leaves out the entropy and the number of equivalent hops, which can add two or more decades, and an error of 0.1 eV is 0.75 decades at 400 °C.", "one pair's passages over the highest saddle": {"100 °C": {"r²SCAN": -7.4, "PBEsol": -9.3, "RPBE": -6.6, "optB86b-vdW": -7.8}, "400 °C": {"r²SCAN": 1.5, "PBEsol": 0.4, "RPBE": 1.9, "optB86b-vdW": 1.2}, "800 °C": {"r²SCAN": 5.6, "PBEsol": 4.9, "RPBE": 5.8, "optB86b-vdW": 5.4}}}, "the lowest form, in r²SCAN": {"form": "The guest is on a site of Si, 0.02 Å from its centre. Empty site: Si (5.0 Å from the guest).", "guest's nearest atoms' distances, Å": {"Si": [2.51, 2.52, 2.53, 2.53], "Zr": [2.82, 2.84, 2.86, 2.87]}, "guest's Bader charge, e": -1.34, "guest's Bader volume, Å³": 21.2, "guest's moment, μB": 0.0, "relaxation volume, Å³": -3.0, "atoms around the guest (x y z from it, Å)": "Si -1.79 -0.03 1.76; Si 1.78 -0.02 -1.78; Si -1.80 -0.02 -1.77; Si 1.80 0.01 1.77; Zr 1.85 2.13 -0.03; Zr -1.88 2.13 0.00; Zr -0.01 -2.16 1.86; Zr -0.01 -2.16 -1.88; Si -0.01 2.84 -1.84; Si 1.81 -2.87 -0.01; Si -1.84 -2.87 -0.02; Si 0.03 2.88 1.83"}, "the highest saddle, in r²SCAN": {"on a hop in which": "the guest moves 1.89 Å", "guest's nearest atoms' distances, Å": {"Si": [2.31, 2.32, 2.65], "Zr": [2.78, 2.78, 2.81]}, "guest's Bader charge, e": -1.88, "guest's Bader volume, Å³": 26.0, "guest's moment, μB": 0.0, "relaxation volume, Å³": 0.3, "atoms around the guest (x y z from it, Å)": "Si 2.08 -0.42 0.93; Si -2.08 -0.42 0.93; Si 0.00 -0.34 2.63; Zr -1.90 1.79 -0.93; Zr 1.90 1.79 -0.93; Zr 0.00 -2.63 0.97; Si 1.83 -0.37 -2.65; Si -1.84 -0.37 -2.65"}, "path": {"about": "Energies here are r²SCAN's with the quicker settings, over form A, which is the lowest with the final ones. These hops can be repeated without end, and each round advances the guest by 3.67 Å along [0 0 1] on average.", "forms": {"A": {"energy, eV": 0.0, "form": "The guest is on a site of Si, 0.02 Å from its centre. Empty site: Si (5.0 Å from the guest)."}, "B": {"energy, eV": 0.03, "form": "The guest is on a site of Si, 0.11 Å from its centre. Empty site: Si (3.4 Å from the guest)."}, "C": {"energy, eV": 0.64, "form": "The guest is on a site of Si, 0.03 Å from its centre. Empty or shared sites: Si (2.6 Å from the guest), Si (3.5 Å from the guest), Si (3.5 Å from the guest). An atom of Si lies off the sites, 2.37 Å from the guest. An atom of Si lies off the sites, 2.41 Å from the guest."}, "D": {"energy, eV": 0.07, "form": "The guest is on a site of Si, 0.1 Å from its centre. Empty site: Si (3.4 Å from the guest)."}, "E": {"energy, eV": 0.47, "form": "The guest lies off the sites, 1.94 Å from the nearest. Empty sites: Si (1.9 Å from the guest), Si (2.1 Å from the guest)."}, "F": {"energy, eV": 0.57, "form": "The guest lies off the sites, 1.95 Å from the nearest. Empty sites: Si (1.9 Å from the guest), Si (2.1 Å from the guest)."}}, "hops": [{"from": "B", "to": "C", "in which": "an atom of Si moves 2.22 Å and an atom of Si moves 1.26 Å", "top, eV": 1.04}, {"from": "C", "to": "D", "in which": "an atom of Si moves 2.32 Å and an atom of Si moves 1.35 Å", "top, eV": 1.15}, {"from": "D", "to": "E", "in which": "the guest moves 1.89 Å", "top, eV": 1.5}, {"from": "E", "to": "F", "in which": "an atom of Si moves 2.89 Å", "top, eV": 1.27}, {"from": "F", "to": "E", "in which": "an atom of Si moves 2.89 Å", "top, eV": 1.27}, {"from": "E", "to": "D", "in which": "the guest moves 1.89 Å", "top, eV": 1.5}, {"from": "D", "to": "C", "in which": "an atom of Si moves 2.32 Å and an atom of Si moves 1.35 Å", "top, eV": 1.15}, {"from": "C", "to": "B", "in which": "an atom of Si moves 2.22 Å and an atom of Si moves 1.26 Å", "top, eV": 1.04}]}, "run_times": ["r²SCAN relaxation of the perfect supercell, in our DFT code (120 atoms): 83 s on 16 vCPUs (AMD EPYC).", "r²SCAN single points at the full cutoff, on the fine mesh with a search for lower electronic states, and on the coarse mesh, in our DFT code, 12 runs (119 to 120 atoms): 35 to 41 s each on one H100.", "single points in PBEsol, RPBE, optB86b-vdW, in our DFT code, 4 runs (119 to 120 atoms): 12 to 48 s each on one H100.", "relaxations of a reference crystal or molecule in each functional, in our DFT code, 8 runs (1 to 8 atoms): 8 to 342 s each on 8 vCPUs (AMD EPYC, Intel Xeon, Intel Xeon Platinum 8259CL).", "a search for forms and paths with the learned potential PET-MAD-S 1.6, which only proposes structures (119 atoms): 1,740 s on 8 vCPUs (AMD EPYC).", "a stretch of the search for the lowest path, which is many r²SCAN relaxations and elastic bands, in our DFT code (119 atoms): 410 s on one H100.", "a search for single sites' forms with the learned potential PET-MAD-S 1.6, which only proposes structures, 2 runs (119 to 120 atoms): 96 to 481 s each on 4 vCPUs (Intel Xeon).", "r²SCAN relaxations of one site, in our DFT code, 2 runs (119 to 120 atoms): 401 to 427 s each on 8 vCPUs (AMD EPYC, AMD EPYC 9755)."]}